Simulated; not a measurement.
{"formula": "CrCo5As", "space_group": "P4/mmm", "property": "magnetic ground state among collinear orders", "method": {"name": "r²SCAN", "program": "dft", "known_error": "On metals of V to Ni other than oxides and halides in our tests, it told rightly whether a magnet has a net moment or is an antiferromagnet in 82 of 96, made strong magnets' net moments 14% too large on average, and gave moments to 13 of 22 that have no magnetic order. Its competing phases and elements may have used any of our builds. Put on one zero, their energies agreed within 0.13 meV per atom in nine of ten, but about one magnetic run in fifty ended in another state."}, "notes": ["The moments are spins alone, and a site's is that within a sphere whose radius is about 0.4 of its atom's shortest bond.", "A label such as Co1 counts that element's sites, in the structure's order.", "r²SCAN puts the magnetic metals Cr, Fe and Co too low in energy beside many of their compounds, so one that has been made can seem unstable, most of all where that element is among its competing phases.", "Plain r²SCAN's moments in the antiferromagnetic metals that we tested were about right where the measured ones are large, but 1 to 2 μB too high where those are about 2 μB or less. Plain r²SCAN also gives moments, small or large, to many metals that have no magnetic order."], "caution": "Some of these results are doubtful; see the notes after them.", "values": {"magnetic_order": "antiferromagnetic", "kind_of_order_is_decided_in_this_method": true, "net_moment_μB_per_formula_unit": 0.0, "site_moments_μB": {"Cr": [2.66, -2.66], "Co1": [1.56, -1.56], "Co2": [1.21, -1.21]}, "list_of_orders": [{"order": "the ground state's order (spins opposed in all of the Co2–Cr pairs at 2.45 Å, none of the Co1–Co2 pairs at 2.45 Å, all of the Co1–Cr pairs at 2.57 Å, all of the Co2–Co2 pairs at 2.90 Å and none at 3.29 Å)", "energy_meV_per_magnetic_atom": -15.1}, {"order": "Co opposed to Cr (spins opposed in all of the Co2–Cr pairs at 2.45 Å, none of the Co1–Co2 pairs at 2.45 Å, all of the Co1–Cr pairs at 2.57 Å, none of the Co2–Co2 pairs at 2.90 Å and none at 3.29 Å) (0.8 to 1.6 μB on Co)", "energy_meV_per_magnetic_atom": 0}, {"order": "spins opposed in half of the Co2–Cr pairs at 2.45 Å, half of the Co1–Co2 pairs at 2.45 Å, half of the Co1–Cr pairs at 2.57 Å, none of the Co2–Co2 pairs at 2.90 Å and none at 3.29 Å (1.4 μB on Cr and 0.7 to 1.4 μB on Co)", "energy_meV_per_magnetic_atom": 62}]}, "structure": {"cell": {"a": 3.612, "c": 6.419}, "sites": [["Cr", "1a", 0, 0, 0], ["Co", "1c", 0.5, 0.5, 0], ["Co", "4i", 0, 0.5, 0.2636], ["As", "1d", 0.5, 0.5, 0.5]], "relaxed_in": "r²SCAN", "starting_structure": "a calculated one from the Alexandria database"}, "ground_state": {"method": "r²SCAN", "program": "dft", "energy_above_hull_meV_per_atom": 278}, "notes_on_the_results": {"notes": ["By their coarse meshes of k-points, the list's energies can be several meV off.", "Spins are opposed in all of the Co2–Cr pairs at 2.47 Å and in all of the Co1–Cr pairs at 2.55 Å.", "This is the lowest state found from 23 collinear starts. The list's distances and energies, per Cr or Co atom, are from rougher runs with fewer k-points, on the structure relaxed from parallel spins. With the two compared states relaxed and with the full k-points, this state lies 23 meV per Cr or Co atom below the state that parallel spins led to. Some spins of a parallel start turned over by themselves, so there is no relaxed parallel state to compare with. The list leaves out further states, from +63 up."]}}